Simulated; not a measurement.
{"formula": "UCuAsN", "space_group": "P4/nmm", "property": "optical response and colour of a metal", "method": {"name": "r²SCAN", "program": "dft", "known_error": "In our tests on 21 metals, its reflectance near 633 nm missed the measured one by 4 percentage points in the median, but by 19 to 28 in copper, TiN and AuAl₂, and in an earlier test by 38 in VN."}, "notes": ["The spectrum is that of independent particles, without local fields or spin–orbit coupling. The free electrons' damping isn't calculated, but taken as 0.1 eV. The transitions between bands are smeared by 0.1 eV, and their lifetimes, which would smooth peaks and dips, are left out.", "A reflectance is a flat surface's at normal incidence, and the colour is that of its mirror reflection in daylight. They and ε are means over polarisations. The film is free-standing and has that mean ε, and the sunlight is AM1.5G. The sphere is far smaller than the wavelength, and a value for a range is a mean over photon energy.", "The lowest plasmon is taken as the first energy at which ε₁ rises through zero with an ε₂ under 2, or under 5 if that zero is sharp. The strongest peak of energy loss can lie far higher. Over 8 eV ε₁ often grazes zero, so the plasmon can be many eV wide, and another zero could have counted. Its energy hasn't been tested against measurement.", "The remaining notes are on the crystal's structure and ground state.", "A partly filled 5f shell has several states in r²SCAN, and a calculation can end in one that is up to 0.1 eV per atom above the lowest, with another gap and another ranking of the magnetic orders. In our tests, r²SCAN's volumes for metals with moments on uranium ran from 4% too small to 7% too large. In our tests against measurement, r²SCAN bound U₂N₃ too strongly, by 0.12 to 0.15 eV per atom, though it had UN's formation energy right.", "DFT can miss strong correlation in the 5f bands of uranium, so the real states at the Fermi level may be quite different.", "r²SCAN can give a metal moments that are too large, or that the real one lacks, and can choose the wrong order."], "caution": "The crystal's structure or ground state is in some doubt; see the notes after the results.", "values": {"unscreened_plasma_energy_of_free_electrons_eV": 1.59, "least_unscreened_plasma_energy_over_polarisations_eV": 1.53, "polarisation_of_plasmon_and_onset": "along c", "lowest_plasmon_eV": 16.81, "interband_onset_eV": null, "reflectance_percent": {"450 nm": 42, "550 nm": 50, "633 nm": 56, "650 nm": 55}, "permittivity_at_633_nm": {"ε1": 2.7, "ε2": 25}, "interband_ε2": {"0.5 eV": 35, "0.75 eV": 21, "1 eV": 18, "1.25 eV": 18, "1.5 eV": 22, "2 eV": 24, "3 eV": 10, "5 eV": 9.9}, "colour_CIELAB": {"L*": 77, "a*": 3, "b*": 8, "C*": 9}, "sunlight_absorbed_by_an_opaque_piece_percent": 51, "daylight_through_a_10_nm_film_percent": 27, "width_of_hyperbolic_range_eV": 0.0, "absorption_of_a_small_sphere_in_water_um2_per_um3": {"400 to 700 nm": 17, "700 to 1350 nm": 3.8}, "mean_interband_ε2_from_800_to_2500_nm": 21}, "structure": {"origin_choice": 2, "cell": {"a": 3.83, "c": 8.381}, "sites": [["U", "2c", 0.25, 0.25, 0.3576], ["Cu", "2a", 0.75, 0.25, 0], ["As", "2c", 0.25, 0.25, 0.8184], ["N", "2b", 0.75, 0.25, 0.5]], "relaxed_in": "r²SCAN", "starting_structure": "a calculated one from the Alexandria database"}, "ground_state": {"method": "r²SCAN", "program": "dft", "energy_above_hull_meV_per_atom": 0, "magnetic_order": "ferromagnetic"}, "notes_on_the_results": {"notes": ["The free electrons' plasma energy is 1.59 eV (1.5 across c and 1.7 along c). The plasmon is given for light polarised along c, where the crystal conducts best. That polarisation's ε₁ first rises through zero at 0.22 eV, but with an ε₂ of 88 that is too damped to count as a plasmon. The lowest zero that is sharp, or has little loss, is the plasmon at 16.81 eV.", "Up to 8 eV, the mean ε₂ of the transitions between bands has local peaks of 27 at 1.8 eV and 10 at 5.2 eV. For light polarised along c, the ε₂ of the transitions between bands is already over 1 at 0.3 eV, the lowest energy that is looked at, so no onset is given. A clear window, in which it stays under 1 just above the plasmon, is looked for only where the plasmon lies under 5 eV.", "At 633 nm, by axis, ε is 4.5 + 24i across c and −1.1 + 26i along c. Depending on the polarisation, it reflects 54% across c and 58% along c, a contrast of 4 points.", "The absorption of a small sphere of it in water has no strong, clear peak between 0.5 and 5 eV, but rises to 35 μm² per μm³ by 5 eV. The sphere's plasmon needs ε₁ near −3.5 and a small ε₂.", "From 5.40 eV to 6.43 eV, ε₁ is negative for one polarisation and positive for another, and that is the widest of several such stretches. But to count as hyperbolic it has to be larger in size than ε₂ in both, and no such range is 0.05 eV wide. Within that stretch it comes nearest at 6.28 eV, where ε is −1.0 + 6.9i across c and 2.5 + 10i along c.", "r²SCAN puts the filled d bands of Cu too high, so any transitions from them begin too low, in a true metal by some tenths of an eV. These are the figures of the magnetic order that is given, and can change much with that order. The plasma energy and colour can be far off if the moments are false. Correlation, which makes the electrons of a narrow f band heavier, is left out, so the real plasma energies are probably lower. r²SCAN misplaces the f levels of uranium, so the transitions from or to them are unreliable.", "The remaining notes are on the crystal's structure and ground state.", "The ground state's moments on uranium are the spins alone, without the orbital moments that spin–orbit coupling brings. The real moments on uranium, and their order, may be quite different, and in many such metals they vanish."]}, "run_times": {"this_property": ["r²SCAN single point with independent-particle optics (8 atoms, 648 k-points, 62 empty bands, k·p interpolation between the k-points, spin-polarised): 24 min on 16 vCPUs (Intel Xeon)."]}}